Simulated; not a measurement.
{"series": "Knocking the modifier's own atom off bare Al(111), along the normal (4 in the cell, or 4.8 per nm²)", "what_changes": "the modifier, and with it the site", "about": "These values are gathered from the members' own records, and the series may have further members that aren't given here. A pair of members is compared in the methods that have both. The methods disagree on it if two put it in opposite orders, each by more than any stated margin, and it's otherwise too close to tell if one is within that margin. Signs are counted likewise. A percentage is null where the mean size is within the margin. Agreement between methods doesn't show that they're right.", "quantities": [{"quantity": "the least kick that takes it off, in eV", "methods_and_checks": ["Molecular dynamics in r²SCAN in VASP, on few k-points, with each threshold found to within 3%. Where surfaces are compared, each has one site, chosen for its few bonds to the host, and beside a foreign atom if any is. It needn't be the easiest site. A group's atoms all get the same velocity, and the threshold for a recoil of just one of them could be quite different. A sample was searched again in other functionals. Three thresholds in r²SCAN were checked against electron-beam damage. A threshold's largest part is the energy to free an atom, which was checked by 24 elements' cohesive energies, without zero-point or spin–orbit terms. In r²SCAN those are a mean of 0.36 eV (6%) off, and the differences between elements 0.51 eV (25%), of which 94% have the right sign. The three thresholds meet the marks that were set beforehand, but those differences miss theirs, of 20%, so a comparison between elemental solids is rough."], "members": [{"member": "added Br: Br from atom 61, with 1 bond to Al", "note": "Br₃Al leaves.", "r²SCAN": 3.85}, {"member": "added Cl: Cl from atom 61, with 1 bond to Al", "r²SCAN": 6.35, "PBEsol": 6.28, "RPBE": 4.92}, {"member": "added F: F from atom 61, with 1 bond to Al", "r²SCAN": 7.98}, {"member": "added O: O from atom 60, with 3 bonds to Al", "note": "Its own record lists doubts.", "r²SCAN": 9.59}]}, {"quantity": "the frozen removal energy, in eV", "methods_and_checks": ["In VASP, on few k-points. The energy to take the kicked atoms far away with every atom frozen, theirs and the slab's, as single points on the r²SCAN structure. The slab and the free atoms are each neutral, and each the lowest that a few starting spins led to. The other methods start from r²SCAN's electronic states, and only rVV10 has long-range dispersion. Nothing relaxes, so it's more than a desorption energy. It can't be measured."], "members": [{"member": "added Br: Br from atom 61, with 1 bond to Al", "r²SCAN": 4.0, "r²SCAN+rVV10": 4.12, "PBEsol": 4.01, "RPBE": 3.51}, {"member": "added Cl: Cl from atom 61, with 1 bond to Al", "r²SCAN": 5.06, "r²SCAN+rVV10": 5.11, "PBEsol": 5.18, "RPBE": 4.76}, {"member": "added F: F from atom 61, with 1 bond to Al", "r²SCAN": 7.03, "r²SCAN+rVV10": 7.05, "PBEsol": 7.27, "RPBE": 6.76}, {"member": "added O: O from atom 60, with 3 bonds to Al", "note": "Its own record lists doubts.", "r²SCAN": 7.83, "r²SCAN+rVV10": 7.91, "PBEsol": 8.15, "RPBE": 7.21}], "agreement": {"margin": 0.1, "all methods": {"on_each_member's_sign": {"agree": 4, "disagree": 0}, "on_each_pair's_order": {"agree": 6, "disagree": 0}}, "r²SCAN+rVV10 against r²SCAN": {"on_each_member's_sign": {"agree": 4, "disagree": 0}, "on_each_pair's_order": {"agree": 6, "disagree": 0}, "mean_difference": 0.0675, "mean_absolute_difference_as_percent_of_the_mean_size": 1.1, "mean_absolute_difference_in_changes_between_members_as_percent_of_their_mean_size": 2.5}, "PBEsol against r²SCAN": {"on_each_member's_sign": {"agree": 4, "disagree": 0}, "on_each_pair's_order": {"agree": 6, "disagree": 0}, "mean_difference": 0.172, "mean_absolute_difference_as_percent_of_the_mean_size": 2.9, "mean_absolute_difference_in_changes_between_members_as_percent_of_their_mean_size": 7.8}, "RPBE against r²SCAN": {"on_each_member's_sign": {"agree": 4, "disagree": 0}, "on_each_pair's_order": {"agree": 6, "disagree": 0}, "mean_difference": -0.42, "mean_absolute_difference_as_percent_of_the_mean_size": 7.0, "mean_absolute_difference_in_changes_between_members_as_percent_of_their_mean_size": 9.2}}}]}